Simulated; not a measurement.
{"series": "Metals' own adatoms at an A step (with a square microfacet) of metals' close-packed faces", "what_changes": "the metal", "about": "These values are gathered from the members' own records, and the series may have further members that aren't given here. A pair of members is compared in the methods that have both. The methods disagree on it if two put it in opposite orders, each by more than any stated margin, and it's otherwise too close to tell if one is within that margin. Signs are counted likewise. A percentage is null where the mean size is within the margin. Agreement between methods doesn't show that they're right.", "quantities": [{"quantity": "barrier for hopping along the step's foot, in eV", "methods_and_checks": ["Plane-wave PAW in the DFT code. Sites and paths were searched on a learned potential that was corrected to each member's first method, and were converged in every semilocal one, while any hybrid's values are single points. The steps lie only four to six rows apart, and wider terraces weren't tried. That, the slab's thinness and its k-mesh can each move a small value by a large part of itself. A barrier for hopping is the highest saddle on the lowest route that was found from the adatom's lowest site to a copy of it, less that site's energy. Against 5 measured barriers along steps, r²SCAN+rVV10's median error is 35% (0.27 eV), and against 10 measured Ehrlich–Schwoebel barriers it is 0.15 eV (120% of their mean size), with 0.68 eV the worst. PBEsol's are 39% and 136%, and RPBE's 30% and 98%. Always guessing the median measured value would err by 18% and 0.05 eV (44%), so both miss our marks. It was noticed afterwards that one measured descent probably counts from a trap at the step's brink. Counted so, r²SCAN+rVV10's median error falls to 0.10 eV (85%), which still misses. Real steps have kinks, at which descent can be easier."], "members": [{"member": "Mg(0001)", "note": "Its own record lists a doubt.", "r²SCAN+rVV10": 0.248, "PBEsol": 0.221, "RPBE": 0.22}, {"member": "Al(111)", "r²SCAN+rVV10": 0.413, "PBEsol": 0.352, "RPBE": 0.345}, {"member": "Ti(0001)", "note": "Its own record lists a doubt.", "PBEsol": 0.343, "r²SCAN+rVV10": 0.364, "RPBE": 0.327}, {"member": "Co(0001)", "RPBE": 0.4, "r²SCAN+rVV10": 0.216}, {"member": "fcc Co(111)", "RPBE": 0.309, "r²SCAN+rVV10": 0.279}, {"member": "Ni(111)", "RPBE": 0.413, "r²SCAN+rVV10": 0.495}, {"member": "Cu(111)", "r²SCAN+rVV10": 0.348, "PBEsol": 0.355, "RPBE": 0.292}, {"member": "Zn(0001)", "r²SCAN+rVV10": 0.213, "PBEsol": 0.205, "RPBE": 0.139}, {"member": "Ru(0001)", "note": "Its own record lists a doubt.", "PBEsol": 1.25, "r²SCAN+rVV10": 1.007, "RPBE": 1.068}, {"member": "Rh(111)", "note": "Its own record lists a doubt.", "PBEsol": 0.783, "r²SCAN+rVV10": 0.733, "RPBE": 0.677}, {"member": "Pd(111)", "note": "Its own record lists a doubt.", "PBEsol": 0.52, "r²SCAN+rVV10": 0.455, "RPBE": 0.401}, {"member": "Ag(111)", "r²SCAN+rVV10": 0.283, "PBEsol": 0.311, "RPBE": 0.213}, {"member": "Hf(0001)", "note": "Its own record lists a doubt.", "PBEsol": 0.689, "r²SCAN+rVV10": 0.697, "RPBE": 0.695}, {"member": "Re(0001)", "r²SCAN+rVV10": 1.078, "PBEsol": 1.128, "RPBE": 1.069}, {"member": "Os(0001)", "r²SCAN+rVV10": 1.67, "PBEsol": 1.851, "RPBE": 1.666}, {"member": "Ir(111)", "r²SCAN+rVV10": 1.234, "PBEsol": 1.255, "RPBE": 1.137}, {"member": "Pt(111)", "note": "Its own record lists a doubt.", "PBEsol": 0.908, "r²SCAN+rVV10": 0.87, "RPBE": 0.786}, {"member": "Au(111)", "r²SCAN+rVV10": 0.489, "PBEsol": 0.529, "RPBE": 0.414}], "agreement": {"margin": 0.02, "RPBE against r²SCAN+rVV10": {"on_each_member's_sign": {"agree": 18, "disagree": 0}, "on_each_pair's_order": {"agree": 132, "disagree": 6, "too_close_to_tell": 15}, "mean_difference": -0.0289, "mean_absolute_difference_as_percent_of_the_mean_size": 9.7, "mean_absolute_difference_in_changes_between_members_as_percent_of_their_mean_size": 15.3}, "PBEsol against r²SCAN+rVV10": {"on_each_member's_sign": {"agree": 15, "disagree": 0}, "on_each_pair's_order": {"agree": 98, "disagree": 1, "too_close_to_tell": 6}, "mean_difference": 0.0399, "mean_absolute_difference_as_percent_of_the_mean_size": 8.4, "mean_absolute_difference_in_changes_between_members_as_percent_of_their_mean_size": 17.1}}}, {"quantity": "Ehrlich–Schwoebel barrier, by a hop, in eV", "methods_and_checks": ["Plane-wave PAW in the DFT code. Sites and paths were searched on a learned potential that was corrected to each member's first method, and were converged in every semilocal one, while any hybrid's values are single points. The steps lie only four to six rows apart, and wider terraces weren't tried. That, the slab's thinness and its k-mesh can each move a small value by a large part of itself. An Ehrlich–Schwoebel barrier is the descent's saddle less that of the terrace's hop. Against 5 measured barriers along steps, r²SCAN+rVV10's median error is 35% (0.27 eV), and against 10 measured Ehrlich–Schwoebel barriers it is 0.15 eV (120% of their mean size), with 0.68 eV the worst. PBEsol's are 39% and 136%, and RPBE's 30% and 98%. Always guessing the median measured value would err by 18% and 0.05 eV (44%), so both miss our marks. It was noticed afterwards that one measured descent probably counts from a trap at the step's brink. Counted so, r²SCAN+rVV10's median error falls to 0.10 eV (85%), which still misses. Real steps have kinks, at which descent can be easier."], "members": [{"member": "Mg(0001)", "note": "Its own record lists a doubt.", "r²SCAN+rVV10": 0.139, "PBEsol": 0.083, "RPBE": 0.019}, {"member": "Al(111)", "r²SCAN+rVV10": 0.368, "PBEsol": 0.382, "RPBE": 0.298}, {"member": "Co(0001)", "RPBE": 0.665, "r²SCAN+rVV10": 0.927}, {"member": "fcc Co(111)", "RPBE": 0.714, "r²SCAN+rVV10": 0.973}, {"member": "Ni(111)", "RPBE": 0.478, "r²SCAN+rVV10": 0.55}, {"member": "Cu(111)", "r²SCAN+rVV10": 0.576, "PBEsol": 0.552, "RPBE": 0.411}, {"member": "Zn(0001)", "r²SCAN+rVV10": 0.077, "PBEsol": 0.039}, {"member": "Ru(0001)", "note": "Its own record lists a doubt.", "PBEsol": 0.518, "r²SCAN+rVV10": 0.573, "RPBE": 0.405}, {"member": "Rh(111)", "note": "Its own record lists a doubt.", "PBEsol": 0.551, "r²SCAN+rVV10": 0.491, "RPBE": 0.425}, {"member": "Pd(111)", "note": "Its own record lists a doubt.", "PBEsol": 0.495, "r²SCAN+rVV10": 0.6, "RPBE": 0.402}, {"member": "Ag(111)", "r²SCAN+rVV10": 0.415, "PBEsol": 0.404, "RPBE": 0.24}, {"member": "Hf(0001)", "note": "Its own record lists a doubt.", "PBEsol": 1.685, "r²SCAN+rVV10": 1.614, "RPBE": 1.533}, {"member": "Re(0001)", "r²SCAN+rVV10": 0.764, "PBEsol": 0.896, "RPBE": 0.704}, {"member": "Os(0001)", "r²SCAN+rVV10": -0.061, "PBEsol": -0.014, "RPBE": -0.15}, {"member": "Ir(111)", "r²SCAN+rVV10": -0.241, "PBEsol": -0.272, "RPBE": -0.344}, {"member": "Pt(111)", "note": "Its own record lists a doubt.", "PBEsol": -0.085, "r²SCAN+rVV10": -0.083, "RPBE": -0.166}, {"member": "Au(111)", "r²SCAN+rVV10": 0.004, "PBEsol": 0.011, "RPBE": -0.1}], "agreement": {"margin": 0.02, "RPBE against r²SCAN+rVV10": {"on_each_member's_sign": {"agree": 14, "disagree": 0, "too_close_to_tell": 2}, "on_each_pair's_order": {"agree": 107, "disagree": 6, "too_close_to_tell": 7}, "mean_difference": -0.13, "mean_absolute_difference_as_percent_of_the_mean_size": 24.8, "mean_absolute_difference_in_changes_between_members_as_percent_of_their_mean_size": 14.0}, "PBEsol against r²SCAN+rVV10": {"on_each_member's_sign": {"agree": 12, "disagree": 0, "too_close_to_tell": 2}, "on_each_pair's_order": {"agree": 85, "disagree": 4, "too_close_to_tell": 2}, "mean_difference": 0.000643, "mean_absolute_difference_as_percent_of_the_mean_size": 10.9, "mean_absolute_difference_in_changes_between_members_as_percent_of_their_mean_size": 13.7}}}, {"quantity": "Ehrlich–Schwoebel barrier, by exchange, in eV", "methods_and_checks": ["Plane-wave PAW in the DFT code. Sites and paths were searched on a learned potential that was corrected to each member's first method, and were converged in every semilocal one, while any hybrid's values are single points. The steps lie only four to six rows apart, and wider terraces weren't tried. That, the slab's thinness and its k-mesh can each move a small value by a large part of itself. An Ehrlich–Schwoebel barrier is the descent's saddle less that of the terrace's hop. Against 5 measured barriers along steps, r²SCAN+rVV10's median error is 35% (0.27 eV), and against 10 measured Ehrlich–Schwoebel barriers it is 0.15 eV (120% of their mean size), with 0.68 eV the worst. PBEsol's are 39% and 136%, and RPBE's 30% and 98%. Always guessing the median measured value would err by 18% and 0.05 eV (44%), so both miss our marks. It was noticed afterwards that one measured descent probably counts from a trap at the step's brink. Counted so, r²SCAN+rVV10's median error falls to 0.10 eV (85%), which still misses. Real steps have kinks, at which descent can be easier."], "members": [{"member": "Mg(0001)", "note": "Its own record lists a doubt.", "r²SCAN+rVV10": -0.014, "PBEsol": -0.062, "RPBE": -0.046}, {"member": "Al(111)", "r²SCAN+rVV10": -0.035, "PBEsol": -0.04, "RPBE": -0.027}, {"member": "Co(0001)", "RPBE": 0.359, "r²SCAN+rVV10": 0.423}, {"member": "fcc Co(111)", "RPBE": 0.378, "r²SCAN+rVV10": 0.535}, {"member": "Ni(111)", "RPBE": 0.307, "r²SCAN+rVV10": 0.346}, {"member": "Cu(111)", "r²SCAN+rVV10": 0.369, "PBEsol": 0.363, "RPBE": 0.328}, {"member": "Zn(0001)", "r²SCAN+rVV10": 0.105, "PBEsol": 0.056}, {"member": "Ru(0001)", "note": "Its own record lists a doubt.", "PBEsol": 0.031, "r²SCAN+rVV10": 0.113, "RPBE": 0.047}, {"member": "Rh(111)", "note": "Its own record lists a doubt.", "PBEsol": 0.244, "r²SCAN+rVV10": 0.213, "RPBE": 0.243}, {"member": "Pd(111)", "note": "Its own record lists a doubt.", "PBEsol": 0.291, "r²SCAN+rVV10": 0.336, "RPBE": 0.305}, {"member": "Ag(111)", "r²SCAN+rVV10": 0.28, "PBEsol": 0.328, "RPBE": 0.244}, {"member": "Hf(0001)", "note": "Its own record lists a doubt.", "PBEsol": 0.494, "r²SCAN+rVV10": 0.542, "RPBE": 0.626}, {"member": "Re(0001)", "r²SCAN+rVV10": 0.099, "PBEsol": 0.079, "RPBE": 0.191}, {"member": "Os(0001)", "r²SCAN+rVV10": -0.209, "PBEsol": -0.144, "RPBE": -0.151}, {"member": "Ir(111)", "r²SCAN+rVV10": -0.332, "PBEsol": -0.338, "RPBE": -0.33}, {"member": "Pt(111)", "note": "Its own record lists a doubt.", "PBEsol": -0.196, "r²SCAN+rVV10": -0.197, "RPBE": -0.208}, {"member": "Au(111)", "r²SCAN+rVV10": -0.075, "PBEsol": -0.031, "RPBE": -0.079}], "agreement": {"margin": 0.02, "RPBE against r²SCAN+rVV10": {"on_each_member's_sign": {"agree": 15, "disagree": 0, "too_close_to_tell": 1}, "on_each_pair's_order": {"agree": 113, "disagree": 0, "too_close_to_tell": 7}, "mean_difference": -0.0129, "mean_absolute_difference_as_percent_of_the_mean_size": 18.3, "mean_absolute_difference_in_changes_between_members_as_percent_of_their_mean_size": 21.4}, "PBEsol against r²SCAN+rVV10": {"on_each_member's_sign": {"agree": 13, "disagree": 0, "too_close_to_tell": 1}, "on_each_pair's_order": {"agree": 83, "disagree": 3, "too_close_to_tell": 5}, "mean_difference": -0.00857, "mean_absolute_difference_as_percent_of_the_mean_size": 17.1, "mean_absolute_difference_in_changes_between_members_as_percent_of_their_mean_size": 17.4}}}, {"quantity": "energy at the step's foot, from the terrace, in eV", "methods_and_checks": ["Plane-wave PAW in the DFT code. Sites and paths were searched on a learned potential that was corrected to each member's first method, and were converged in every semilocal one, while any hybrid's values are single points. The steps lie only four to six rows apart, and wider terraces weren't tried. That, the slab's thinness and its k-mesh can each move a small value by a large part of itself. It is negative where the step's foot binds the adatom more strongly than the terrace does. It wasn't checked against measurements."], "members": [{"member": "Mg(0001)", "note": "Its own record lists a doubt.", "r²SCAN+rVV10": -0.779, "PBEsol": -0.744, "RPBE": -0.684}, {"member": "Al(111)", "r²SCAN+rVV10": -0.827, "PBEsol": -0.76, "RPBE": -0.645}, {"member": "Co(0001)", "RPBE": -0.675, "r²SCAN+rVV10": -0.585}, {"member": "fcc Co(111)", "RPBE": -0.607, "r²SCAN+rVV10": -0.529}, {"member": "Ni(111)", "RPBE": -0.807, "r²SCAN+rVV10": -1.018}, {"member": "Cu(111)", "r²SCAN+rVV10": -0.658, "PBEsol": -0.658, "RPBE": -0.481}, {"member": "Zn(0001)", "r²SCAN+rVV10": -0.899, "PBEsol": -0.854}, {"member": "Ru(0001)", "note": "Its own record lists a doubt.", "PBEsol": -1.194, "r²SCAN+rVV10": -1.152, "RPBE": -0.955}, {"member": "Rh(111)", "note": "Its own record lists a doubt.", "PBEsol": -1.303, "r²SCAN+rVV10": -1.213, "RPBE": -1.03}, {"member": "Pd(111)", "note": "Its own record lists a doubt.", "PBEsol": -0.859, "r²SCAN+rVV10": -0.825, "RPBE": -0.628}, {"member": "Ag(111)", "r²SCAN+rVV10": -0.558, "PBEsol": -0.536, "RPBE": -0.335}, {"member": "Hf(0001)", "note": "Its own record lists a doubt.", "PBEsol": -1.144, "r²SCAN+rVV10": -1.06, "RPBE": -0.994}, {"member": "Re(0001)", "r²SCAN+rVV10": -1.183, "PBEsol": -1.214, "RPBE": -1.008}, {"member": "Os(0001)", "r²SCAN+rVV10": -1.629, "PBEsol": -1.635, "RPBE": -1.366}, {"member": "Ir(111)", "r²SCAN+rVV10": -1.717, "PBEsol": -1.745, "RPBE": -1.428}, {"member": "Pt(111)", "note": "Its own record lists a doubt.", "PBEsol": -1.198, "r²SCAN+rVV10": -1.145, "RPBE": -0.893}, {"member": "Au(111)", "r²SCAN+rVV10": -0.792, "PBEsol": -0.76, "RPBE": -0.517}], "agreement": {"margin": 0.02, "RPBE against r²SCAN+rVV10": {"on_each_member's_sign": {"agree": 16, "disagree": 0}, "on_each_pair's_order": {"agree": 104, "disagree": 11, "too_close_to_tell": 5}, "mean_difference": 0.164, "mean_absolute_difference_as_percent_of_the_mean_size": 18.8, "mean_absolute_difference_in_changes_between_members_as_percent_of_their_mean_size": 29.6}, "PBEsol against r²SCAN+rVV10": {"on_each_member's_sign": {"agree": 14, "disagree": 0}, "on_each_pair's_order": {"agree": 83, "disagree": 0, "too_close_to_tell": 8}, "mean_difference": -0.0119, "mean_absolute_difference_as_percent_of_the_mean_size": 3.9, "mean_absolute_difference_in_changes_between_members_as_percent_of_their_mean_size": 14.7}}}, {"quantity": "adsorption energy at the step's foot, in eV", "methods_and_checks": ["Plane-wave PAW in the DFT code. Sites and paths were searched on a learned potential that was corrected to each member's first method, and were converged in every semilocal one, while any hybrid's values are single points. The steps lie only four to six rows apart, and wider terraces weren't tried. That, the slab's thinness and its k-mesh can each move a small value by a large part of itself. An adsorption energy is from the clean slab and the free atom, and is negative where the atom binds. Against 26 measured adsorption energies of metal atoms, nearly all on metals, r²SCAN+rVV10's median error is 26% (0.53 eV; always guessing the measured median gives 15%), and it binds too strongly in 21. That misses our mark of 10%."], "members": [{"member": "Mg(0001)", "note": "Its own record lists a doubt.", "r²SCAN+rVV10": -1.597, "PBEsol": -1.529, "RPBE": -1.162}, {"member": "Al(111)", "r²SCAN+rVV10": -3.634, "PBEsol": -3.68, "RPBE": -3.059}, {"member": "Ti(0001)", "note": "Its own record lists a doubt.", "PBEsol": -5.47, "r²SCAN+rVV10": -4.556, "RPBE": -4.472}, {"member": "Co(0001)", "RPBE": -4.066, "r²SCAN+rVV10": -4.56}, {"member": "fcc Co(111)", "RPBE": -4.092, "r²SCAN+rVV10": -4.56}, {"member": "Ni(111)", "RPBE": -3.874, "r²SCAN+rVV10": -4.57}, {"member": "Cu(111)", "r²SCAN+rVV10": -3.845, "PBEsol": -3.775, "RPBE": -2.805}, {"member": "Zn(0001)", "r²SCAN+rVV10": -1.428, "PBEsol": -1.33, "RPBE": -0.58}, {"member": "Ru(0001)", "note": "Its own record lists a doubt.", "PBEsol": -7.396, "r²SCAN+rVV10": -6.344, "RPBE": -5.701}, {"member": "Rh(111)", "note": "Its own record lists a doubt.", "PBEsol": -6.285, "r²SCAN+rVV10": -5.431, "RPBE": -4.701}, {"member": "Pd(111)", "note": "Its own record lists a doubt.", "PBEsol": -4.085, "r²SCAN+rVV10": -4.112, "RPBE": -2.845}, {"member": "Ag(111)", "r²SCAN+rVV10": -2.943, "PBEsol": -2.854, "RPBE": -1.875}, {"member": "Hf(0001)", "note": "Its own record lists a doubt.", "PBEsol": -6.525, "r²SCAN+rVV10": -6.103, "RPBE": -5.381}, {"member": "Re(0001)", "r²SCAN+rVV10": -7.654, "PBEsol": -8.454, "RPBE": -6.813}, {"member": "Os(0001)", "r²SCAN+rVV10": -8.224, "PBEsol": -9.072, "RPBE": -7.318}, {"member": "Ir(111)", "r²SCAN+rVV10": -7.162, "PBEsol": -7.881, "RPBE": -6.171}, {"member": "Pt(111)", "note": "Its own record lists a doubt.", "PBEsol": -6.033, "r²SCAN+rVV10": -5.754, "RPBE": -4.576}, {"member": "Au(111)", "r²SCAN+rVV10": -3.627, "PBEsol": -3.525, "RPBE": -2.364}], "agreement": {"margin": 0.02, "all methods": {"on_each_member's_sign": {"agree": 18, "disagree": 0}, "on_each_pair's_order": {"agree": 143, "disagree": 3, "too_close_to_tell": 7}}, "RPBE against r²SCAN+rVV10": {"on_each_member's_sign": {"agree": 18, "disagree": 0}, "on_each_pair's_order": {"agree": 143, "disagree": 3, "too_close_to_tell": 7}, "mean_difference": 0.792, "mean_absolute_difference_as_percent_of_the_mean_size": 16.5, "mean_absolute_difference_in_changes_between_members_as_percent_of_their_mean_size": 16.9}, "PBEsol against r²SCAN+rVV10": {"on_each_member's_sign": {"agree": 15, "disagree": 0}, "on_each_pair's_order": {"agree": 103, "disagree": 1, "too_close_to_tell": 1}, "mean_difference": -0.365, "mean_absolute_difference_as_percent_of_the_mean_size": 8.8, "mean_absolute_difference_in_changes_between_members_as_percent_of_their_mean_size": 21.0}}}]}